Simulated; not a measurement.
{"material": "amorphous SiO₂/largely crystalline HfO₂ with an oxide layer of 50% Ge and 50% V, at 3.6×10¹⁴ cations/cm²", "family": "thinner and thicker dipole layers between amorphous silica and largely crystalline hafnia", "design": {"dopant": "V", "codopant": "Ge", "share": 50, "cations": 4}, "added_cations_1e14_per_cm2": {"Ge": 1.81, "V": 1.81}, "method": "Learned potentials made this structure. NEP89 quenched the two films, and PET-MAD relaxed them, and then, with every mass set to 25 u, melted the middle of the stack at 5000 K, held it at 3200 K for 4.5 ps, cooled it to 1400 K in 9 ps and then to 100 K, and relaxed it. r²SCAN at 500 eV (PAW, Γ point, dipole correction) then relaxed it for up to 12 steps, towards 0.12 eV/Å. Atoms tagged 0 stayed where the potentials put them, and those tagged 2 moved as one body. The undoped stacks' and crystalline oxides' values were calculated beforehand in the DFT code, with the same PAW files. A threshold shift is the vacuum step of a blank, which is the same stack with a layer of HfO₂, less this stack's. The blank's layer has as many cations as this one. What HSE06 adds to the blank is taken from a blank with eight. No cell was tested for whether bonds still join the silica to the hafnia.", "check_against_measurements": "At this dose the method failed its check. With La, Al and Y, mean shifts from the blank were 0.165 V off, where predicting no shift gives 0.166, though the three came out in the measured order. From the stack with no layer, which wasn't the check's zero, they were 0.05 V off. The measured values were interpolated or scaled from other doses, and the other elements and quantities are unchecked at this one. No measured shift was compared for Ge. No measured shift was compared for V.", "limits": "There is no silicon channel, gate metal or fixed charge, and the layer was put at the interface by hand. The potentials have no explicit long-range electrostatics. PET-MAD's energies favour large dipoles more than r²SCAN's do, so it probably exaggerates differences between layers. The slab's free faces can set its gap. The melt's height is fixed by an assumed volume for each oxide, which the added thickness mostly repeats.", "note": "This is one small glass. Its step scatters from glass to glass by 0.6 to 1.2 V, depending on the layer, so only the mean of many is a prediction. A state's shares are as the DFT code divides it among the atoms, and another division would give other shares.", "zero_of_the_shifts": "The blank only adds HfO₂ to HfO₂, which should shift nothing, yet its vacuum step lies 0.21 ± 0.05 V from that of the stack with no layer, for an unknown cause. So the zero of these shifts is unsure by about that much, and those from the blank were mostly more negative than the measured ones. This layer's mean shift is negative from the blank and positive from the stack with no layer, so the calculation doesn't show which way it moves a threshold.", "threshold_shift_of_all_cells_V": {"mean": -0.14, "standard_error": 0.072, "cells": 121, "mean_from_the_stack_with_no_layer": 0.063}, "r2SCAN": {"vacuum_step_hafnia_less_silica_eV": -1.16, "slab_gap_eV": 1.932, "highest_filled_state_shares": {"O": 0.95, "Si": 0.0, "Hf": 0.05, "V": 0.0, "Ge": 0.0}, "lowest_empty_state_shares": {"O": 0.21, "Si": 0.0, "Hf": 0.04, "V": 0.75, "Ge": 0.0}, "threshold_shift_V": -0.111, "largest_force_left_eV_per_angstrom": 0.083, "dopants": {"Ge": {"effective_coordination_number": 3.94, "oxygen_bond_angstrom": 1.751, "share_of_its_oxygens_on_Si": 0.5, "share_of_its_oxygens_on_Hf": 0.5}, "V": {"effective_coordination_number": 3.81, "oxygen_bond_angstrom": 1.741, "share_of_its_oxygens_on_Si": 0.0, "share_of_its_oxygens_on_Hf": 0.88}}, "Si_O_Si_bridges": 43, "oxygens_on_one_Si": 10, "O_O_bonds": 0}, "structure_from_the_learned_potentials": {"cell_angstrom": [10.5, 10.5, 28.0], "elements": "O Si O O O Si Si Si Si O O Si O O O O Si O O O O O O Si O Si O O O O O Si O O O O Si O O Si O O Si O Si Si O O O Si Si Si Si O Si Si O Si O O O Si Si O O O O O O O O O O Hf O O O Hf Hf Hf O O O Hf O O O O Hf Hf Hf Hf O Hf Hf O O O O O Hf Hf O O O Hf Hf Hf O O O O O O O Hf O O O O O O O Hf O O Hf Hf Hf O O Hf O O O O Hf O O O O O O Hf O O V O O O V O Ge Ge O O O", "tags": "1001110111111100000110001101011101111010101110000101000111010000011100012222111221212111111121221122212122212222111211122112121221112211221122121111111111111", "positions_angstrom": [[5.372, 8.19, 11.796], [4.524, 10.298, 5.835], [1.972, 4.996, 6.381], [3.226, 10.017, 10.066], [1.89, 5.137, 10.889], [0.552, 9.91, 13.243], [3.104, 3.962, 6.952], [8.647, 5.891, 11.536], [5.998, 9.448, 10.984], [1.003, 8.561, 10.131], [8.096, 6.394, 12.985], [10.24, 8.44, 15.576], [1.802, 10.036, 12.208], [7.17, 2.676, 10.055], [4.598, 0.019, 7.473], [3.506, 0.895, 5.172], [0.924, 6.164, 6.846], [7.426, 4.479, 6.228], [9.435, 8.549, 8.545], [8.809, 4.681, 15.279], [5.74, 0.585, 11.342], [1.912, 10.171, 6.777], [0.801, 6.593, 8.416], [9.848, 1.529, 6.18], [9.666, 4.626, 11.711], [4.688, 4.001, 12.304], [3.828, 8.836, 5.611], [8.146, 1.263, 12.003], [4.62, 3.964, 6.284], [0.51, 0.745, 14.097], [3.585, 0.642, 14.04], [10.43, 7.589, 9.417], [3.237, 8.404, 8.13], [1.313, 2.84, 12.258], [4.798, 5.646, 12.435], [4.153, 6.294, 10.078], [2.256, 9.068, 11.004], [7.57, 10.186, 7.429], [6.07, 2.955, 12.431], [2.565, 8.672, 6.655], [9.796, 9.722, 12.25], [9.697, 3.078, 6.586], [6.791, 1.881, 11.384], [2.918, 7.771, 11.73], [4.323, 6.976, 11.548], [2.15, 1.126, 6.055], [9.974, 0.565, 7.493], [9.91, 5.659, 6.463], [6.497, 2.114, 6.816], [3.282, 4.911, 9.999], [7.138, 0.727, 6.245], [8.691, 10.378, 11.333], [8.919, 4.444, 6.934], [8.658, 4.427, 8.553], [4.135, 9.626, 8.758], [7.335, 4.188, 9.464], [5.56, 9.25, 9.438], [10.357, 5.231, 15.333], [6.092, 4.233, 8.431], [0.215, 9.258, 16.883], [2.488, 2.455, 6.951], [8.942, 10.105, 8.311], [6.124, 3.7, 6.887], [1.508, 7.546, 6.172], [8.492, 1.073, 5.4], [7.376, 5.277, 10.662], [8.981, 0.272, 9.788], [9.499, 6.904, 10.562], [3.309, 4.565, 8.417], [6.03, 0.002, 5.299], [0.724, 1.404, 5.322], [4.139, 3.751, 10.796], [3.679, 2.732, 21.01], [5.429, 3.848, 21.291], [0.182, 5.259, 20.809], [5.423, 5.219, 22.76], [1.94, 6.528, 18.649], [7.042, 0.044, 18.763], [8.774, 2.919, 17.167], [7.182, 1.266, 22.401], [7.18, 0.009, 20.819], [7.397, 1.9, 18.251], [1.928, 10.469, 22.773], [5.508, 2.838, 17.686], [7.177, 7.983, 21.002], [5.514, 9.19, 19.156], [5.474, 6.616, 18.845], [1.842, 2.788, 15.534], [2.087, 1.931, 13.847], [5.535, 7.981, 17.332], [0.192, 5.608, 18.765], [1.781, 2.888, 17.449], [3.668, 5.259, 20.81], [5.244, 1.548, 14.083], [8.933, 3.847, 21.294], [8.926, 5.222, 22.761], [4.068, 6.521, 16.832], [4.987, 1.092, 18.654], [8.935, 10.47, 22.771], [5.43, 10.47, 22.774], [5.427, 9.1, 21.301], [3.648, 5.481, 18.685], [3.676, 0.008, 20.817], [2.436, 1.06, 18.056], [0.182, 2.732, 21.012], [3.673, 6.51, 22.395], [1.93, 3.85, 21.298], [0.302, 10.383, 18.513], [0.181, 0.01, 20.813], [0.176, 7.984, 21.005], [5.433, 2.412, 22.821], [1.922, 7.663, 22.824], [8.528, 1.326, 15.936], [5.767, 5.078, 14.816], [3.659, 3.814, 17.445], [3.681, 1.263, 22.401], [5.404, 2.14, 15.862], [9.026, 6.631, 18.827], [10.194, 6.808, 15.776], [1.932, 2.412, 22.828], [5.427, 7.66, 22.823], [3.116, 6.406, 14.288], [6.792, 9.717, 16.905], [7.174, 6.513, 22.39], [10.464, 1.823, 17.898], [7.172, 5.258, 20.805], [7.387, 6.174, 14.904], [8.928, 9.1, 21.297], [0.182, 1.261, 22.401], [5.59, 7.642, 15.06], [3.881, 3.231, 13.455], [7.316, 5.577, 18.659], [7.184, 2.733, 21.007], [8.923, 7.662, 22.822], [8.928, 9.8, 19.066], [9.007, 4.056, 19.008], [1.925, 9.1, 21.298], [3.675, 7.983, 21.011], [2.02, 9.45, 19.219], [0.688, 5.013, 13.959], [1.926, 5.22, 22.772], [8.931, 2.413, 22.828], [7.084, 4.136, 17.2], [0.176, 6.514, 22.395], [3.877, 9.421, 17.296], [1.772, 4.033, 19.169], [4.463, 6.296, 15.122], [7.172, 6.803, 16.883], [0.285, 4.504, 16.822], [0.651, 8.646, 14.25], [3.59, 10.365, 18.626], [8.7, 8.887, 15.168], [0.82, 4.464, 12.202], [7.723, 10.341, 15.483], [6.631, 0.11, 14.181], [7.56, 9.233, 11.223], [5.452, 4.138, 19.252]]}, "structure_after_r2SCAN": {"cell_angstrom": [10.5, 10.5, 28.0], "elements": "O Si O O O Si Si Si Si O O Si O O O O Si O O O O O O Si O Si O O O O O Si O O O O Si O O Si O O Si O Si Si O O O Si Si Si Si O Si Si O Si O O O Si Si O O O O O O O O O O Hf O O O Hf Hf Hf O O O Hf O O O O Hf Hf Hf Hf O Hf Hf O O O O O Hf Hf O O O Hf Hf Hf O O O O O O O Hf O O O O O O O Hf O O Hf Hf Hf O O Hf O O O O Hf O O O O O O Hf O O V O O O V O Ge Ge O O O", "tags": "1001110111111100000110001101011101111010101110000101000111010000011100012222111221212111111121221122212122212222111211122112121221112211221122121111111111111", "positions_angstrom": [[5.399, 8.209, 11.837], [4.524, 10.298, 5.835], [1.972, 4.996, 6.381], [3.194, 10.114, 9.981], [2.038, 5.163, 10.85], [0.648, 9.924, 13.159], [3.104, 3.962, 6.952], [8.749, 5.799, 11.546], [6.028, 9.455, 11.018], [0.981, 8.603, 10.1], [8.251, 6.214, 13.038], [10.556, 8.489, 15.439], [1.853, 10.151, 12.091], [7.213, 2.625, 9.967], [4.598, 0.019, 7.473], [3.506, 0.895, 5.172], [0.924, 6.164, 6.846], [7.426, 4.479, 6.228], [9.435, 8.549, 8.545], [9.327, 4.542, 15.172], [5.803, 0.611, 11.393], [1.912, 10.171, 6.777], [0.801, 6.593, 8.416], [9.848, 1.529, 6.18], [9.819, 4.571, 11.651], [4.813, 3.998, 12.248], [3.828, 8.836, 5.611], [8.241, 1.289, 11.962], [4.62, 3.964, 6.284], [0.619, 0.733, 14.052], [3.741, 0.552, 13.961], [10.429, 7.588, 9.415], [3.237, 8.404, 8.13], [1.439, 2.81, 12.143], [4.816, 5.642, 12.41], [4.276, 6.319, 10.059], [2.263, 9.131, 10.909], [7.57, 10.186, 7.429], [6.228, 3.007, 12.372], [2.565, 8.672, 6.655], [9.855, 9.716, 12.223], [9.697, 3.078, 6.586], [6.889, 1.895, 11.339], [2.949, 7.834, 11.588], [4.345, 7.003, 11.543], [2.15, 1.126, 6.055], [9.974, 0.565, 7.493], [9.91, 5.659, 6.463], [6.497, 2.114, 6.816], [3.414, 4.932, 9.97], [7.138, 0.727, 6.245], [8.743, 10.375, 11.319], [8.919, 4.444, 6.934], [8.658, 4.427, 8.553], [4.135, 9.626, 8.758], [7.347, 4.167, 9.453], [5.542, 9.266, 9.484], [10.782, 5.311, 15.178], [6.092, 4.233, 8.431], [0.62, 9.298, 16.716], [2.488, 2.455, 6.951], [8.942, 10.105, 8.311], [6.124, 3.7, 6.887], [1.508, 7.546, 6.172], [8.492, 1.073, 5.4], [7.446, 5.193, 10.702], [9.006, 0.274, 9.777], [9.525, 6.879, 10.571], [3.309, 4.565, 8.417], [6.03, 0.002, 5.299], [0.724, 1.404, 5.322], [4.291, 3.764, 10.73], [4.113, 2.879, 20.76], [5.863, 3.995, 21.042], [0.616, 5.406, 20.56], [5.856, 5.366, 22.511], [2.353, 6.693, 18.479], [7.439, 0.249, 18.525], [9.211, 3.017, 16.883], [7.616, 1.412, 22.151], [7.614, 0.156, 20.569], [7.776, 2.11, 17.976], [2.362, 10.616, 22.523], [5.894, 2.994, 17.386], [7.611, 8.13, 20.752], [5.908, 9.369, 18.925], [5.878, 6.768, 18.635], [2.046, 2.813, 15.308], [2.241, 1.839, 13.684], [5.924, 8.122, 17.13], [0.615, 5.772, 18.531], [2.209, 3.027, 17.214], [4.102, 5.406, 20.56], [5.4, 1.454, 13.911], [9.367, 3.994, 21.044], [9.36, 5.369, 22.512], [4.386, 6.728, 16.651], [5.408, 1.27, 18.412], [9.369, 10.617, 22.521], [5.864, 10.617, 22.524], [5.861, 9.247, 21.052], [4.044, 5.629, 18.452], [4.11, 0.155, 20.568], [2.864, 1.221, 17.839], [0.616, 2.879, 20.762], [4.107, 6.657, 22.145], [2.364, 3.997, 21.048], [0.718, 10.52, 18.272], [0.615, 0.157, 20.564], [0.61, 8.131, 20.755], [5.867, 2.559, 22.571], [2.356, 7.81, 22.575], [8.837, 1.443, 15.686], [5.833, 5.089, 14.725], [4.058, 3.978, 17.172], [4.115, 1.41, 22.151], [5.7, 2.145, 15.638], [9.429, 6.771, 18.639], [10.472, 6.856, 15.64], [2.366, 2.559, 22.578], [5.861, 7.807, 22.573], [3.401, 6.908, 14.124], [7.183, 9.834, 16.726], [7.608, 6.66, 22.14], [10.865, 1.948, 17.635], [7.606, 5.405, 20.556], [7.619, 5.846, 14.981], [9.362, 9.247, 21.048], [0.616, 1.408, 22.152], [5.989, 7.699, 14.896], [4.012, 3.135, 13.33], [7.735, 5.7, 18.438], [7.618, 2.88, 20.758], [9.357, 7.809, 22.572], [9.34, 9.996, 18.818], [9.394, 4.202, 18.709], [2.359, 9.247, 21.048], [4.109, 8.13, 20.761], [2.461, 9.596, 18.968], [1.057, 5.17, 13.767], [2.36, 5.367, 22.522], [9.365, 2.56, 22.578], [7.458, 4.35, 16.789], [0.609, 6.661, 22.145], [4.306, 9.601, 17.049], [2.205, 4.182, 18.935], [4.728, 6.525, 14.925], [7.577, 6.923, 16.704], [0.845, 4.692, 16.637], [0.93, 8.633, 14.079], [4.02, 10.512, 18.4], [9.076, 9.037, 15.021], [0.989, 4.45, 12.105], [8.056, 10.439, 15.271], [6.879, 0.105, 14.03], [7.595, 9.246, 11.214], [5.907, 4.276, 18.978]]}, "run_times": ["melt and quench of 2 cells with the learned potential PET-MAD, 64 runs (157 atoms): 1,964 to 4,456 s each on 4 vCPUs (AMD EPYC, Intel Xeon).", "r²SCAN relaxation, 128 runs (157 atoms): 90 to 927 s each on 16 vCPUs (AMD EPYC, Intel Xeon).", "HSE06 single point, 4 runs (157 atoms): 409 to 701 s each on 16 vCPUs (AMD EPYC)."]}